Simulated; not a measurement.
{"formula": "YInAl", "space_group": "P-6m2", "property": "orbital make-up of the electronic states", "method": {"name": "r²SCAN, with Löwdin's projections of the states", "program": "our DFT code", "known_error": "In our tests on 61 crystals, our DFT code and VASP agreed within 0.05 eV on a centre and 1 point on a share nine times in ten, but another choice of orbitals often changes a share by 10 to 60% of itself, and typically moves a centre by 0.1 eV, or by 0.3 for an early metal's d and 0.7 for a metal's p."}, "notes": ["Our DFT code projects the states on free atoms' orbitals, made orthogonal by Löwdin's method, and our own script averages over energy, so counts and shares are approximate.", "A shell's centre is the mean energy of the middle 80% of its filled states, over all its element's atoms, and its marks are the means around their 10% and 90% points. Its count includes its share of the bonds, so a formally empty shell has one too.", "Energies are from the Fermi level, and states are counted down to −17 eV. A shell may have gaps between its marks, so its centre is a mean and needn't be a level. Weight in a distant band can pull a mark far out, and the centre too.", "Densities of states are of both spins, and are converged to about 5%, except beside narrow peaks and in dips. Those at the Fermi level are averaged over about 0.1 eV, so beside a steep edge they take in its tail.", "The rest of the states lies in shells that aren't named, such as most elements' outer s, or in no orbital, as between the atoms. Most metals' empty p shells aren't projected on, so their neighbours' counts and shares take in part of that weight.", "The d shell of Y is wide enough to take in part of the neighbours' states, so its weight in the filled states and at the Fermi level can be too high.", "These states are calculated without spin–orbit coupling, which would split In 5p."], "structure": {"cell": {"a": 4.692, "c": 3.613}, "sites": [["Y", "1a", 0, 0, 0], ["In", "1d", "1/3", "2/3", 0.5], ["Al", "1f", "2/3", "1/3", 0.5]], "relaxed_in": "r²SCAN", "starting_structure": "a calculated one from the Alexandria database"}, "values": {"filled_shells": {"Y 4d": {"electrons_per_atom": 2.3, "centre_eV": -2.08, "lower_mark_eV": -6.1, "upper_mark_eV": -0.3}, "In 5s": {"electrons_per_atom": 1.0, "centre_eV": -6.72, "lower_mark_eV": -8.5, "upper_mark_eV": -3.4}, "In 5p": {"electrons_per_atom": 2.2, "centre_eV": -3.05, "lower_mark_eV": -6.5, "upper_mark_eV": -0.9}, "Al 3p": {"electrons_per_atom": 2.2, "centre_eV": -2.99, "lower_mark_eV": -7.0, "upper_mark_eV": -0.8}}, "states_at_the_fermi_level_per_eV_per_atom": 0.38, "mean_states_per_eV_per_atom_in_ranges_from_the_fermi_level": {"−1.5 to 0 eV": 0.46, "−0.3 to 0 eV": 0.37, "0 to 0.3 eV": 0.35, "0 to 1.5 eV": 0.42}, "shares_at_the_fermi_level_percent": {"Y 4d": 57, "Al 3p": 18, "In 5p": 16, "In 5s": 2, "the rest": 7}, "states_at_the_fermi_level_per_eV_per_atom_of_its_element": {"Y 4d": 0.65, "In 5s": 0.021, "In 5p": 0.18, "Al 3p": 0.2}}, "ground_state": {"method": "r²SCAN", "program": "our DFT code", "energy_above_hull_meV_per_atom": 56, "magnetic_order": "none"}, "notes_on_the_results": {"notes": ["Within 1.5 eV of the Fermi level the density of states, per eV and atom and averaged over about 0.1 eV, is highest (0.84) at the upper end of that range. Within 1.5 eV of the Fermi level it is lowest (0.29) at +0.55 eV."]}, "run_times": {"this_property": ["Our DFT code, r²SCAN single point with density of states (3 atoms, 810 k-points, 4,608-point k-mesh for the density of states): 34 s on 4 vCPUs (Intel Xeon)."]}}